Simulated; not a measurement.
{"formula": "CuNb13O33", "space_group": "C2/m", "property": "refractive index and optical absorption", "method": {"name": "r²SCAN by independent particles, moved to HSE06's gap, without excitons, local fields, phonons or spin–orbit coupling", "program": "dft", "known_error": "In our tests on 54 crystals with direct gaps over 1.2 eV, it missed the refractive index measured below the gap by 3% on average, while Abbe numbers were about a quarter too high, and absorption near the edge was often only half the measured."}, "notes": ["The onsets share the error of HSE06's gap. In our tests on nine compounds of Cu with an early transition metal, HSE06 was usually too wide, by 0.3 eV on average, and in two such oxides of Ag it was within 0.25.", "Coordinates of k are in the reciprocal axes of the conventional cell.", "The remaining notes are on the crystal's structure and ground state.", "r²SCAN binds monovalent Cu in oxides too weakly against divalent Cu and the metal, by about 0.1 eV for each Cu atom in our test against measurement. So it makes Cu₂O unstable against CuO and Cu, though the real one is stable.", "r²SCAN puts Cu's and Ag's filled d levels too high, so such a compound's gap is typically 0.8 to 1.5 eV too narrow, and can close."], "structure": {"cell": {"a": 22.618, "b": 3.811, "c": 15.502, "beta": 91.55}, "sites": [["Cu", "2a", 0, 0, 0], ["Nb", "2c", 0, 0, 0.5], ["Nb", "4i", 0.0694, 0, 0.7285], ["Nb", "4i", 0.088, 0, 0.1805], ["Nb", "4i", 0.1389, 0, 0.9665], ["Nb", "4i", 0.156, 0, 0.4082], ["Nb", "4i", 0.2242, 0, 0.6385], ["Nb", "4i", 0.2927, 0, 0.8726], ["O", "2d", 0, 0.5, 0.5], ["O", "4i", 0.0125, 0, 0.2116], ["O", "4i", 0.0345, 0, 0.6198], ["O", "4i", 0.0731, 0, 0.0487], ["O", "4i", 0.0825, 0, 0.453], ["O", "4i", 0.102, 0, 0.865], ["O", "4i", 0.129, 0, 0.2896], ["O", "4i", 0.1526, 0, 0.6931], ["O", "4i", 0.1821, 0, 0.1131], ["O", "4i", 0.1959, 0, 0.5267], ["O", "4i", 0.2235, 0, 0.9306], ["O", "4i", 0.2512, 0, 0.3624], ["O", "4i", 0.2664, 0, 0.7636], ["O", "4i", 0.3201, 0, 0.5989], ["O", "4i", 0.3455, 0, 0.0028], ["O", "4i", 0.3884, 0, 0.8336], ["O", "4i", 0.4294, 0, 0.2536]], "relaxed_in": "r²SCAN", "starting_structure": "a measured one from the Crystallography Open Database"}, "values": {"refractive_index_at_long_wavelengths": 2.18, "electronic_permittivity": 4.76, "refractive_index_at_589_nm": 2.3, "refractive_index_at_589_nm_by_polarisation": {"at 4° from a": 2.24, "along b": 2.26, "nearly perpendicular to the ab plane": 2.39}, "birefringence_at_long_wavelengths": 0.08, "birefringence_at_589_nm": 0.148, "abbe_number": null, "onset_of_direct_absorption_at_1_per_μm_eV": 2.38, "onset_above_band_gap_eV": 0.41, "onset_of_direct_absorption_at_10_per_μm_eV": 4.46, "direct_absorption_at_589_nm_per_μm": 0, "efficiency_of_an_ideal_solar_cell_0.5_μm_thick_by_direct_absorption_percent": 10.7}, "ground_state": {"method": "r²SCAN", "program": "dft", "energy_above_hull_meV_per_atom": 3, "magnetic_order": "none"}, "notes_on_the_results": {"notes": ["Every transition is moved up by 0.96 eV, which makes the least direct gap 2.38 eV, as in HSE06. The band gap in HSE06 is 1.98 eV, and without phonons nothing is absorbed between the two.", "The transition across r²SCAN's least direct gap, at a point near k = (0.97, 0.48, −0.5), is weak: its Kane energy 2|p|²/m is 0.12 eV, as a mean over polarisations. The first transition at that point whose mean Kane energy is 1 eV or more lies 2.77 eV higher.", "Some polarisation reaches 1 per μm at 2.38 eV, and at 3.24 eV all of them do, a spread of 0.86 eV. The first polarisation lies at 6° from c and the last along b, 90° apart.", "Up to 9 eV, the mean ε₂, smoothed, has peaks of 0.51 at 2.6 eV, 0.47 at 3.3 eV, 6.0 at 5.2 eV and 7.4 at 6.7 eV.", "The mean index rises by 0.0752 from 656 to 486 nm, for an Abbe number of 17.2, which doesn't count, since the crystal absorbs at or near those wavelengths.", "Sunlight (AM1.5G) offers 15.1 mA/cm² above the band gap of 1.98 eV, of which a film 500 nm thick on a mirror, with no reflection at its front, absorbs 7.0 by direct transitions. With only the radiative loss of a perfect absorber with that gap, a film's efficiency would be 10.7%. With so indirect a gap a real film also absorbs with a phonon's help, as silicon does, and could be far more efficient."]}, "run_times": {"this_property": ["HSE06 single point with band energies (47 atoms, 20 k-points, bands at 3 k-points): 6.3 min on 32 vCPUs (AMD EPYC).", "r²SCAN single point with independent-particle optics, 2 runs (47 atoms, 40 k-points): 37 s (1 k-point for the optics, 125 empty bands) and 40 min (207 empty bands) on 16 vCPUs (AMD EPYC).", "Together these used 14 vCPU-hours."]}}